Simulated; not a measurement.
{"formula": "Ta3Si2", "space_group": "P4/mbm", "property": "Bader charges", "method": {"name": "r²SCAN, with Bader's analysis of the density", "program": "our DFT code", "known_error": "In our tests on over 100 crystals, our DFT code's and VASP's mean charges of an element differed by 0.01 e in the median, and by about 0.3 e at most, in perchlorates, where our DFT code's match a calculation with all the electrons."}, "notes": ["Sites are numbered by element in the order of the structure's list, and are given only where an element's atoms differ by 0.05 e or more.", "A Bader charge is not an oxidation state: in a salt it's usually smaller, and in an alloy it also counts how the atoms share the space.", "Our own script averages the atoms' charges, and gives any maximum of the density on a bond between two like atoms of a non-metal or metalloid to those atoms.", "Electrons between the atoms, as in an electride, count as an atom's unless the density has a maximum there.", "The values leave out spin–orbit coupling."], "values": {"mean_charges_e": {"Ta": 0.81, "Si": -1.21}, "charges_of_unlike_sites_e": {"Ta1": 0.66, "Ta2": 0.88}, "mean_basin_volumes_Å3": {"Ta": 15.3, "Si": 16.1}}, "structure": {"cell": {"a": 6.68, "c": 3.5}, "sites": [["Ta", "2a", 0, 0, 0], ["Ta", "4h", 0.1707, 0.6707, 0.5], ["Si", "4g", 0.372, 0.872, 0]], "relaxed_in": "r²SCAN", "starting_structure": "a calculated one from the Open Quantum Materials Database"}, "ground_state": {"method": "r²SCAN", "program": "our DFT code", "energy_above_hull_meV_per_atom": 44, "magnetic_order": "none"}, "run_times": {"this_property": ["Our DFT code, r²SCAN single point with Bader charges (10 atoms, 576 k-points): 44 s on 4 vCPUs (AMD EPYC)."]}}